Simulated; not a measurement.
{"formula": "PbGaO(BO3)", "space_group": "Pnma", "property": "electronic permittivity and Born charges", "method": {"name": "HSE06 perturbation theory, with the ions held, on the structure from r²SCAN", "program": "dft", "known_error": "In our tests of HSE06 on 19 crystals without moments, the electronic permittivity was typically 2% from the measured one, and at worst 35% too low."}, "notes": ["The indices and the reflectance, at normal incidence, hold well below the gap and above the vibrations, and the polarisability is by Clausius and Mossotti's relation. A single permittivity is a mean over directions, and the single index and the reflectance follow from the mean electronic permittivity. The principal indices are listed lowest first, and the birefringence is their spread.", "Tensors have x along a and y in the plane of a and b, and a Born tensor is that of the atom at its site's listed position, with a row for each direction of the field. An element's sites are numbered in the structure's order.", "The structure's stability wasn't tested in HSE06.", "The values leave out spin–orbit coupling.", "The remaining notes are on the crystal's structure and ground state.", "The gap in r²SCAN is typically 20 to 30% too narrow, by our tests.", "With spin–orbit coupling a gap in r²SCAN is usually too narrow, so it needn't be nearer the real one than the gap without."], "caution": "Some of these results are doubtful; see the notes after them.", "values": {"electronic_permittivity": 3.89, "refractive_index": 1.97, "principal_refractive_indices": [1.915, 1.975, 2.025], "birefringence": 0.11, "reflectance_below_the_gap": 0.107, "electronic_polarisability_Å3_per_formula_unit": 10.1, "electronic_permittivity_tensor": [[3.67, 0, 0], [0, 4.1, 0], [0, 0, 3.9]], "born_charges_e": [{"site": "Pb", "mean": 3.0, "tensor": [[3.51, 0, 0.48], [0, 2.67, 0], [0.27, 0, 2.83]]}, {"site": "Ga", "mean": 3.33, "tensor": [[2.98, 0.13, -0.08], [0.1, 3.39, 0.09], [-0.03, 0.06, 3.63]]}, {"site": "B", "mean": 2.27, "tensor": [[1.35, 0, -1.27], [0, 3.42, 0], [-0.86, 0, 2.04]]}, {"site": "O1", "mean": -2.02, "tensor": [[-2.05, 0, 0.97], [0, -1.82, 0], [0.74, 0, -2.17]]}, {"site": "O2", "mean": -2.28, "tensor": [[-2.67, 0, 0.39], [0, -1.83, 0], [0.13, 0, -2.36]]}, {"site": "O3", "mean": -2.15, "tensor": [[-1.56, -0.52, -0.4], [-0.68, -2.92, 0.1], [-0.22, -0.03, -1.98]]}]}, "structure": {"cell": {"a": 7.093, "b": 5.902, "c": 8.223}, "sites": [["Pb", "4c", 0.0692, 0.25, 0.3599], ["Ga", "4a", 0, 0, 0], ["B", "4c", 0.2761, 0.25, 0.7634], ["O", "4c", 0.1748, 0.25, 0.9063], ["O", "4c", 0.4004, 0.25, 0.3845], ["O", "8d", 0.1716, 0.5474, 0.1924]], "relaxed_in": "r²SCAN", "starting_structure": "a measured one from the Crystallography Open Database"}, "ground_state": {"method": "r²SCAN", "program": "dft", "energy_above_hull_meV_per_atom": 0, "magnetic_order": "none"}, "notes_on_the_results": {"notes": ["Those differ slightly, which adds to the error of any difference between the runs, and can by itself fail a check.", "The field's k-mesh was a little too coarse. So HSE06's response is corrected by two thirds of the change that r²SCAN shows from that mesh to a converged one, since HSE06's electronic permittivity changed by about that share in our tests. Uncorrected, the mean electronic permittivity is 3.83."]}, "run_times": {"this_property": ["HSE06 single point (28 atoms, 8 k-points): 19 s on 16 vCPUs (AMD EPYC).", "HSE06 DFPT permittivity and Born charges with their ground state (28 atoms, 8 k-points): 14 min on 16 vCPUs (AMD EPYC).", "r²SCAN DFPT permittivity and Born charges with their ground state (28 atoms, 8 k-points): 68 s on 16 vCPUs (AMD EPYC).", "r²SCAN DFPT permittivity and Born charges with their ground state (28 atoms, 36 k-points, further k-points of its own for the field's response): 19 s on 16 vCPUs (AMD EPYC).", "Together these used 4.2 vCPU-hours."]}}